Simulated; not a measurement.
{"material": "amorphous In₉₅Sn₅ oxide", "nominal_atomic_percent": {"In": 37.62, "O": 60.4, "Sn": 1.98}, "how_its_cells_were_made": "The learned potential PET-MAD-S 1.6 cooled 6 melts of about 101 atoms (starting temperature 3200 to 3600 K) at 73 to 210 K/ps, with its pressure corrected to DFT's, to 45% of their starting temperature, and then to 300 K in a few ps. VASP, in r²SCAN+rVV10 without spin, then relaxed each glass's atoms and volume at 0 K. Springs kept the hot anions from pairing. So fast a quench leaves more disorder than a real glass has, and the composition may really crystallise or unmix.", "cell": "Number 2 of 6. One cell's values scatter about the glass's.", "atoms_in_the_cell": {"In": 38, "O": 61, "Sn": 2}, "structure": {"method": "A learned potential's quench, last relaxed in r²SCAN+rVV10 by our DFT code.", "cubic_cell_side_angstrom": 11.068, "positions_angstrom": {"In": [[6.31, 9.61, 8.2], [1.5, 2.13, 6.99], [8.35, 5.75, 5.5], [0.46, 7.44, 6.12], [5.93, 8.86, 4.78], [9.45, 2.17, 7.26], [2.78, 3.17, 1.63], [10.9, 5.45, 2.51], [0.69, 2.37, 10.13], [5.5, 5.93, 3.41], [3.38, 9.89, 6.46], [9.01, 2.36, 0.6], [4.23, 3.78, 9.66], [8.12, 5.43, 1.0], [6.78, 1.71, 9.07], [4.96, 6.66, 7.59], [2.97, 8.51, 9.87], [0.09, 10.38, 9.2], [8.04, 4.7, 8.62], [2.23, 10.98, 1.42], [3.49, 0.8, 9.12], [3.45, 1.52, 4.41], [8.53, 0.12, 3.15], [9.32, 7.56, 9.06], [8.75, 8.22, 3.41], [0.05, 8.56, 1.08], [2.59, 5.96, 0.21], [0.13, 2.68, 3.92], [2.44, 7.65, 3.3], [6.01, 3.91, 6.43], [0.8, 5.24, 8.7], [0.81, 10.57, 4.48], [5.75, 6.93, 10.68], [7.97, 3.2, 3.5], [9.17, 9.67, 6.61], [8.25, 10.08, 0.13], [5.66, 1.56, 1.33], [5.35, 9.1, 1.73]], "O": [[9.86, 4.35, 0.87], [1.87, 8.82, 5.28], [10.82, 1.7, 5.67], [3.88, 7.74, 0.56], [6.05, 3.68, 8.56], [7.36, 1.71, 7.06], [6.3, 6.2, 1.54], [4.3, 5.84, 9.42], [10.83, 8.68, 7.7], [7.19, 1.37, 4.17], [7.05, 9.58, 3.13], [1.38, 9.41, 2.65], [4.34, 2.36, 2.71], [1.65, 1.04, 3.21], [2.22, 0.46, 5.86], [9.5, 9.7, 1.91], [8.52, 2.84, 9.57], [2.8, 9.93, 8.46], [9.62, 4.51, 3.99], [4.52, 8.05, 3.35], [2.06, 3.21, 5.18], [9.59, 1.92, 2.76], [5.03, 1.8, 10.35], [7.74, 6.19, 10.12], [3.46, 5.57, 3.46], [7.13, 10.1, 6.05], [7.27, 10.85, 9.55], [6.85, 5.87, 7.13], [4.89, 2.33, 5.69], [1.13, 3.85, 2.56], [8.51, 3.97, 6.63], [9.57, 7.48, 5.32], [9.91, 9.0, 10.39], [7.1, 7.12, 4.32], [1.66, 5.88, 6.9], [1.26, 6.84, 1.61], [7.25, 3.35, 1.49], [9.52, 6.96, 1.93], [9.82, 10.11, 4.6], [1.07, 6.29, 4.34], [4.32, 5.27, 6.14], [6.76, 8.67, 0.32], [7.58, 0.7, 1.2], [5.05, 8.24, 9.11], [1.44, 9.72, 10.92], [1.54, 6.99, 9.75], [1.36, 0.9, 8.78], [4.35, 10.84, 1.38], [9.91, 5.8, 8.33], [9.77, 0.17, 7.85], [5.06, 0.18, 7.65], [2.36, 1.64, 0.25], [6.68, 4.51, 4.47], [4.67, 10.75, 4.82], [7.97, 8.44, 7.86], [3.19, 2.69, 8.24], [0.1, 3.23, 8.16], [3.99, 4.46, 0.61], [10.41, 0.99, 10.88], [4.8, 8.37, 6.44], [1.58, 4.25, 10.36]], "Sn": [[6.13, 0.78, 5.82], [2.56, 5.12, 5.23]]}}, "density": {"method": "The volume that VASP's r²SCAN+rVV10 gave after the learned potential's quench.", "known_error": "It was 4% from the measured density (root mean square) in 45 oxide glasses and dense films.", "g_per_cm3": 6.83}, "thermal_conductivity": {"method": "Calculated by the harmonic theory of Allen and Feldman, in r²SCAN+rVV10 without spin, by our plane-wave PAW DFT code. That relaxed the cell's atoms again at its volume, to 0.003 eV/Å, and found its force constants by perturbation theory, at 500 eV and Γ. They were interpolated to 4×4×4 wavevectors, with the long-ranged forces of the Born charges. A mode's diffusivity sums its couplings to the others by the heat flux, and we gave that sum's delta function a Gaussian's standard deviation of 0.98 meV, which is four spacings of the lower half of the modes. The modes have Bose–Einstein statistics, and the structure is frozen at every temperature. Anharmonicity, the long free paths of sound waves, any electrons' heat and a film's interfaces are left out.", "known_error": "It usually reads low, and it failed its check on films. For about 55 bulk oxide glasses at room temperature, it gave a median 0.8 of the measured value, and 0.65 to 1.1 for eight in ten. About a quarter of those were measured as diffusivities, which we multiplied by our own heat capacities. For 19 oxide and nitride films the median was 0.8 too, but that range was 0.5 to 1.6, and it predicted the changes between one laboratory's films no better than assuming none. In–Zn and In–Ga–Zn oxides read 0.45 to 0.75, and no oxide of Hf or Zr could be checked. Other temperatures are nearly unchecked, and the cold values can be much lower still, as Si₃N₄'s was at 100 K.", "at_300_k_w_per_m_k": 0.785, "along_x_y_and_z_at_300_k_w_per_m_k": [0.765, 0.848, 0.742], "by_temperature_w_per_m_k": {"100 K": 0.452, "150 K": 0.588, "200 K": 0.68, "250 K": 0.742, "300 K": 0.785, "400 K": 0.836, "500 K": 0.863, "600 K": 0.878}}, "dielectric_response": {"method": "Perturbation theory in r²SCAN+rVV10 by our DFT code, on a shifted 2×2×2 mesh, with the ions' part from the harmonic modes at Γ. One soft mode can dominate that part in a cell.", "known_error": "These weren't themselves checked against measurements. In 356 oxide cells both constants were a median 2% above those of a method in VASP, whose static constant erred by about 25% against measured oxides. That one was 1.6 to 1.8 times too high for five of nine films with much La or Zr, and only 0.4 to 0.6 of the four highest measured constants, those of Nb₂O₅, SrTa₂O₆, LaLuO₃ and a bismuth borate.", "electronic_dielectric_constant": 4.51, "static_dielectric_constant": 17.0, "mean_born_charges_e": {"In": 3.25, "O": -2.15, "Sn": 3.91}}, "notes_on_the_results": {"remarks": ["1 of the 6 melts showed Bragg peaks at first, and ended amorphous only when cooled again, faster."]}, "run_times": ["r²SCAN+rVV10 relaxation, perturbation theory with a field and Allen–Feldman sums in our DFT code (101 atoms): 604 s on 16 vCPUs (AMD EPYC)."]}